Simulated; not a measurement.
{"formula": "CsTcH2Br8", "space_group": "P-1", "property": "magnetic ground state among collinear orders", "method": {"name": "r²SCAN+rVV10", "program": "dft", "known_error": "On insulators without a U in our tests, it told rightly whether a magnet has a net moment or is an antiferromagnet in 124 of 135, missed measured ordered moments by 0.4 μB on average, and gave an order to 9 of 22 that really have none. Its competing phases and elements may have used any of our builds. Put on one zero, their energies agreed within 0.13 meV per atom in nine of ten, but about one magnetic run in fifty ended in another state."}, "notes": ["The moments are spins alone, and a site's is that within a sphere whose radius is about 0.4 of its atom's shortest bond. That holds only a third to three quarters of a 4d or 5d ion's spin.", "A label such as Br1 counts that element's sites, in the structure's order.", "Without a U, the gap in r²SCAN+rVV10 of a compound with moments on an open d shell can be several times too narrow."], "caution": "Some of these results are doubtful; see the notes after them.", "structure": {"cell": {"a": 6.408, "b": 6.605, "c": 9.385, "alpha": 82.4, "beta": 74.78, "gamma": 61.39}, "sites": [["Cs", "1a", 0, 0, 0], ["Tc", "1f", 0.5, 0, 0.5], ["H", "2i", 0.3933, 0.3263, 0.1489], ["Br", "2i", 0.1616, 0.3008, 0.6745], ["Br", "2i", 0.1977, 1.0017, 0.3772], ["Br", "2i", 0.33, 0.333, 0.0064], ["Br", "2i", 0.4646, 0.682, 0.6688]], "relaxed_in": "r²SCAN+rVV10", "starting_structure": "a calculated one from the Alexandria database"}, "values": {"magnetic_order": "antiferromagnetic", "kind_of_order_is_decided_in_this_method": true, "net_moment_μB_per_formula_unit": 0.0, "site_moments_μB": {"Tc": [1.97, -1.97], "Br1": [0.05, -0.05], "Br2": [0.24, -0.24]}, "list_of_orders": [{"order": "the ground state's order (spins opposed in none of the Tc–Tc pairs at 6.41 Å, all at 6.60 Å and all at 9.38 Å)", "energy_meV_per_magnetic_atom": -2.8}, {"order": "spins opposed in none of the Tc–Tc pairs at 6.41 Å, none at 6.60 Å and all at 9.38 Å", "energy_meV_per_magnetic_atom": -1.5}, {"order": "spins opposed in none of the Tc–Tc pairs at 6.41 Å, all at 6.60 Å and none at 9.38 Å", "energy_meV_per_magnetic_atom": -1.4}, {"order": "parallel spins", "energy_meV_per_magnetic_atom": 0}, {"order": "spins opposed in all of the Tc–Tc pairs at 6.41 Å, none at 6.60 Å and all at 9.38 Å", "energy_meV_per_magnetic_atom": 108}]}, "ground_state": {"method": "r²SCAN+rVV10", "program": "dft", "energy_above_hull_meV_per_atom": 58}, "notes_on_the_results": {"notes": ["By their coarse meshes of k-points, the list's energies can be several meV off.", "Spins are parallel out to 6.41 Å, and opposed in all of the Tc–Tc pairs at 6.60 Å and in all at 6.64 Å. The spins form alternating (011) layers, 4.9 Å apart. With its spins parallel, the net moment is 2.00 μB per formula unit, which counts the spin outside the spheres too.", "This is the lowest state found from 14 collinear starts. The list's distances and energies, per Tc, are from rougher runs with fewer k-points, on the structure relaxed from parallel spins. With the full k-points, and relaxed only where that promised a gain, this state lies 2.9 meV per Tc below parallel spins. Relaxing this order promised next to no gain, so its structure is the one to which the parallel start relaxed. The list leaves out further states, from +72 up."]}}